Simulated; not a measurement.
{"film": "amorphous In–Ga–Zn oxide (In:Ga:Zn = 5:1:6)", "defect": "one added H", "method": "Plane-wave PAW DFT in VASP 6.6.1, with the potentials In_d, Ga_d_GW, Zn, O and H, at 450 eV, in a periodic amorphous cell of about 72 metal atoms, made self-consistent at the one k-point (¼, ¼, ¼). Each run begins with a rough one in PBEsol, which in a charged cell gives a BRMIX warning, as it starts from neutral atoms. Every run is a single point at a structure that r²SCAN relaxed in our DFT code, in a cell that a learned potential had quenched. A defect's structure is a minimum from a search about one site. It needn't be the lowest there, nor its charge the stable one. The cell has one defect for about 100 O, and a uniform background cancels any charge. Its O are matched to the perfect film's by the least movement, which also names any vacant site, and a distance from the defect is from the nearest of that site and its H. r²SCAN and LAK are meta-GGAs, and HSE06 is a screened hybrid. A shift is a core electron's binding energy, as XPS sees it, less its element's mean in the perfect cell. An initial-state shift has no hole, and is that of the depth of r²SCAN's 1s level, for the metals too. A shift with the hole comes from the cost in total energy of taking an electron from one atom's O 1s, In 3d, Ga 2p or Zn 2p shell and out of the cell, while the valence electrons relax, without spin, and the atoms and the other core electrons are held. That cost less the 1s level's depth is set against its mean over eight O, or two atoms of that metal, drawn at random from the perfect cell, and the difference is added to the initial-state shift. A defect's cell is aligned with the perfect one on the levels of the half of the atoms that lie furthest from the defect. The atoms described are any hydroxyl's O, the nearest metal to any H on metal and, where electrons are trapped, the nearby metal or pair of metals whose spheres gain most s electrons in r²SCAN. Beside an H, those must also match the metals that hold the electrons in our DFT code. If that leaves no O or no metal, the most changed one is added, which is that within 4 Å whose 1s level the defect moves most, up or down. In, Ga and Zn count as bonded to O within 2.65, 2.35 and 2.5 Å, and to H within 2.45, 2.2 and 2.25, and H to O within 1.3.", "film's_making": "The film is modelled by 7 cubic, periodic and stoichiometric cells of 162 atoms, with no surface and no hydrogen of their own. A learned potential cooled each from a melt, at 10 K/ps from 1,900 to 700 K, at no pressure. 1 more of this film's cells was dropped for beginning to crystallise. r²SCAN relaxed the cells to zero pressure, though a cube keeps a shear stress of about 1 GPa, and aged them: it put a vacancy (neutral, and +2) or a proton at each O, or a hydride beside each metal atom, relaxed, undid that and relaxed again, and kept any form that was over 0.04 eV lower with no O–O or metal–metal bond. A wider search can still find lower ones. A sputtered or ALD film isn't made so, and its structure may differ.", "known_errors": "An initial-state shift can have the wrong sign beside a defect: in our first 450 or so defects, r²SCAN's hole added 0.4 to 1.0 eV at a hydroxyl, and took 0.3 to 1.0 eV from a metal with trapped electrons, 0.2 ± 0.1 from a hydride's metal and 0.1 ± 0.2 from an O beside a vacancy. Beside a charged defect that was alone, with no free carriers, the shifts would be roughly 0.2 eV higher for each positive charge and lower for each negative one, which can be 100% of them, and that isn't added. The few drawn atoms leave the zero of the shifts with a hole unsure by about 0.04 eV, or 8% of a shift of 0.5 eV. In five defects' cells, a cutoff of 600 eV or four k-points moved r²SCAN's shifts by at most 0.01 eV, or 2% of their mean size. Between gases, such shifts were within about 5% of those of PySCF with all electrons, though each metal had only two or three gases. No larger cell was tried, and no second code has repeated a film.", "lab_check": "Against hydroxyls' measured O 1s shifts in eight crystalline hydroxides and oxyhydroxides, r²SCAN's were 14% (0.16 eV) off on average, mostly too small, which passes our bar of 25%. LAK's and HSE06's were 12% off. In amorphous InGaZnO₄, ZnGa₂O₄ and ZnAl₂O₄, seven separations of O 1s from a metal's line, less the same in that metal's own oxide, were 92% (0.23 eV) off in r²SCAN, which misses that bar, though the sources themselves scatter by 0.1 to 0.3 eV. The shifts of metal–metal bonds in GaSe and InSe had the right sign and were 33% too small, but are too few for a test. No shift at a vacancy or a hydride was checked.", "series": "XPS shifts: added H atoms in amorphous In–Ga–Zn oxide (In:Ga:Zn = 5:1:6)", "cell": {"name": "cell 5, site 148", "atoms_with_no_defect": "In30 Ga6 Zn36 O90", "side_Å": 12.78, "film's_density_g/cm³": 6.14}, "charge": "+1", "hydrogen_is": "a hydroxyl", "atoms_within_4_Å_of_the_defect_or_described_below,_by_their_numbers_in_this_cell,_xyz_in_Å": "H 162: 0.00 0.00 0.00; O 111: -0.99 0.12 -0.12; O 132: 1.53 -0.19 0.35; Zn 70: -1.82 -1.00 1.25; Zn 63: -1.38 -0.68 -1.90; In 19: -1.10 2.30 -0.21; O 135: 0.50 -0.31 -2.56; Ga 34: 1.43 -1.01 2.01; O 143: -0.26 -1.79 2.20; In 22: 2.13 -1.45 -1.26; O 148: 0.62 2.70 0.82; In 26: 2.44 1.70 0.40; O 107: -1.24 2.08 -2.20; O 102: 1.27 -3.10 -0.03; O 122: 1.53 0.27 3.31; O 98: -2.79 0.17 2.37; O 152: 2.46 2.22 -1.68; O 79: -1.51 -2.68 -2.09; O 159: -3.04 -2.23 0.52; Zn 38: 0.94 2.16 3.13; In 1: 0.18 1.54 -3.64", "about_this_form": ["A wider search in r²SCAN has since found a lower form at this site and charge."], "atoms": [{"line": "O 1s of atom 111", "is": "a hydroxyl's O", "neighbours_(and_how_many_O_each_metal_has)": "Zn at 1.96 Å (4 O), Zn at 1.99 Å (4 O), In at 2.18 Å (4 O); H at 1.008 Å", "from_the_defect_Å": 1.01, "in_the_perfect_film": "Zn at 1.86 Å (4 O), Zn at 1.88 Å (4 O), In at 2.03 Å (4 O)", "moved_from_there_Å": 0.63, "initial-state_shift_in_r²SCAN_eV": 1.18, "of_which_the_change_from_the_perfect_film_eV": 1.61, "shift_with_the_hole_eV": {"r²SCAN": 1.95, "LAK": 2.07, "HSE06": 1.98}}, {"line": "In 3d of atom 19", "is": "the most changed metal within 4 Å", "neighbours": "O at 2.00, 2.04, 2.06 and 2.18 Å; nearest metal In at 3.30 Å", "from_the_defect_Å": 2.56, "in_the_perfect_film": "O at 2.03, 2.03, 2.05 and 2.10 Å; nearest metal Zn at 3.31 Å", "moved_from_there_Å": 0.16, "initial-state_shift_in_r²SCAN_eV": 0.46, "of_which_the_change_from_the_perfect_film_eV": 0.55, "shift_with_the_hole_eV": {"r²SCAN": 0.46, "LAK": 0.44, "HSE06": 0.53}}], "other_atoms_within_4_Å": {"columns": "the atom (and its neighbours), its distance from the defect in Å, its initial-state shift in r²SCAN, and the change in that from the perfect film, in eV", "rows": ["O 132 (In2Ga) 1.58 0.72 0.43", "Zn 70 (4 O) 2.43 -0.11 0.40", "Zn 63 (4 O) 2.45 0.31 0.36", "O 135 (In3Zn) 2.62 0.19 0.00", "Ga 34 (4 O) 2.67 0.14 0.17", "O 143 (InGaZn2) 2.85 1.06 0.09", "In 22 (6 O) 2.87 0.25 0.06", "O 148 (In2Zn2) 2.89 0.25 0.02", "In 26 (5 O) 3.00 0.30 0.10", "O 107 (In3) 3.27 -0.35 0.18", "O 102 (In2Zn2) 3.35 -0.08 0.04", "O 122 (InGaZn2) 3.65 0.05 0.05", "O 98 (In2Zn) 3.66 -0.04 0.03", "O 152 (InGa2) 3.71 0.89 0.01", "O 79 (InZn3) 3.72 0.09 -0.04", "O 159 (InZn2) 3.80 -0.32 0.22", "Zn 38 (5 O) 3.92 0.02 -0.01", "In 1 (5 O) 3.96 -0.02 0.01"]}, "initial-state_shifts_in_r²SCAN_of_the_cell's_89_O_other_than_a_hydroxyl's": {"mean_change_from_the_perfect_film_of_the_11_within_4_Å_eV": 0.09, "greatest_eV": {"here": 1.06, "at_the_same_sites_in_the_perfect_film": 0.97}, "number_over_+0.8_eV": {"here": 3, "at_the_same_sites_in_the_perfect_film": 3}}, "rough_addition_to_the_shifts_beside_the_defect_if_it_were_alone,_with_no_background_or_free_carriers,_as_a_point_charge_in_the_film's_calculated_static_permittivity_eV": 0.19, "mean_seconds_for_one_hole_on_16_vCPUs,_with_the_last_two_starting_from_r²SCAN's_orbitals": {"the start in PBEsol": 274, "r²SCAN": 474, "LAK": 566, "HSE06": 3128}, "run_times": ["r²SCAN ground state, with core levels and field gradients, in VASP, 2 runs (162 to 163 atoms): 504 to 736 s each on 16 vCPUs (AMD EPYC, Intel Xeon).", "single points with a core hole in r²SCAN, then LAK, then HSE06, in VASP, 2 runs (163 atoms): 4,353 to 4,533 s each on 16 vCPUs (AMD EPYC).", "LAK ground state, with core levels and field gradients, in VASP (163 atoms): 944 s on 16 vCPUs (AMD EPYC).", "HSE06 ground state, with core levels and field gradients, in VASP (163 atoms): 3,810 s on 16 vCPUs (AMD EPYC)."]}